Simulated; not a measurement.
{"formula": "Mg2Cu2Ga", "space_group": "Immm", "property": "plasma frequency and Fermi velocity", "method": {"name": "r²SCAN", "program": "The DFT code and BoltzTraP2 26.3.1", "known_error": "In our tests on 28 metals, its plasma frequencies missed the measured ones by 13% in the median and were mostly too high, most of all in the magnets Fe and FeSn, at 1.7 and 2.6 times the measured."}, "notes": ["BoltzTraP2 interpolated the bands from 3068 irreducible k-points. The sums over the Fermi surface are at 300 K, without spin–orbit coupling. The plasma frequency is Drude's, unscreened. All electrons are taken to have one mean free path λ, which isn't calculated. Correlations that make electrons heavier are left out."], "structure": {"cell": {"a": 4.09, "b": 5.027, "c": 7.811}, "sites": [["Mg", "4i", 0, 0, 0.3075], ["Cu", "4g", 0, 0.2597, 0], ["Ga", "2b", 0, 0.5, 0.5]], "relaxed_in": "r²SCAN", "starting_structure": "a calculated one from the Alexandria database"}, "values": {"plasma_frequency_eV": 6.67, "rms_fermi_velocity_1e5_m_per_s": 9.82, "resistivity_times_mean_free_path_1e-16_ohm_m2": 11.5, "lowest_plasma_frequency_eV": 5.04, "highest_plasma_frequency_eV": 7.97, "resistivity_times_mean_free_path_along_best_axis_1e-16_ohm_m2": 8.66, "resistivity_times_mean_free_path_along_worst_axis_1e-16_ohm_m2": 18.3}, "ground_state": {"method": "r²SCAN", "program": "dft", "energy_above_hull_meV_per_atom": 44, "magnetic_order": "none"}, "notes_on_the_results": {"notes": ["The plasma frequency is 7.97 eV along a, 6.68 along b and 5.04 along c, with a root mean square of 6.67. On their own k-mesh, these sums have 0.28 states per eV and atom at the Fermi level.", "The resistivity times λ is 8.66 × 10⁻¹⁶ Ω m² along a, 11.1 along b and 18.3 along c, with a harmonic mean of 11.5."]}, "run_times": {"this_property": ["r²SCAN single point with band energies, 5 runs (5 atoms, 576 k-points): from 14 s (bands at 152 k-points) to 22 s (bands at 320 k-points) on 4 vCPUs (AMD EPYC), summing to 84 s.", "r²SCAN single point with band energies, 3 runs (5 atoms, 576 k-points): from 9 s (bands at 1,024 k-points) to 13 s (bands at 1,534 k-points) on 16 vCPUs (AMD EPYC), summing to 31 s.", "BoltzTraP2, band interpolation and Boltzmann transport, 4 runs (5 atoms, 4 bands): from 9 s (152 irreducible k-points) to 83 s (3,068 irreducible k-points) on 4 vCPUs (AMD EPYC), summing to 2.0 min.", "Together these used 22 vCPU-minutes."]}}